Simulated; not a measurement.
{"series": "A free film of a compound in the phase monoclinic (P2₁/c) with (-101) faces, 8 layers of cations thick, at -3% biaxial strain, bare", "what_changes": "the compound", "about": "These values are gathered from the members' own records, and the series may have further members that aren't given here. A pair of members is compared in the methods that have both. The methods disagree on it if two put it in opposite orders, each by more than any stated margin, and it's otherwise too close to tell if one is within that margin. Signs are counted likewise. A percentage is null where the mean size is within the margin. Agreement between methods doesn't show that they're right.", "quantities": [{"quantity": "the mean surface energy of its two faces, in J/m²", "methods_and_checks": ["Single points, in VASP unless another code is named, on r²SCAN+rVV10 structures that the learned potential PET-MAD searched, at 0 K with static nuclei. One-shot HSE06 is HSE06's energy and levels on r²SCAN+rVV10's orbitals, without self-consistency. r²SCAN+rVV10's bare surface energies, as means over Wulff shapes, against 17 measured on oxides, nearly all by calorimetry on powders: 28% off on average (our mark is 25%), and 7 are too large in size; the changes between them are 79% off (mark 50%), and 37 of 49 go the right way. This missed our marks. The measurements disagree too: monoclinic ZrO2 has 3.45 J/m² by its heat of solution (Radha et al., 2009), and 1.93 by that of adsorbing water (Drazin and Castro, 2015). r²SCAN+rVV10's shifts of the outer atoms, against 18 from diffraction on TiO2, Al2O3, MgO and ZnO: 64% off on average (our mark is 40%), and 12 are too large in size; 16 of 18 have the right sign. This missed our marks. A search with twice the effort, from another seed, found a lower form, by over 0.02 J/m², in 0 of 40 bare films that keep their phase. The largest gain was 0.00 J/m², or 0% of their mean surface energy. The records give the forms so found, but a film with no such start may have missed as much."], "members": [{"member": "HfO2", "r²SCAN+rVV10": 1.793, "r²SCAN": 1.541, "PBEsol": 1.445, "LDA": 1.706, "one-shot HSE06": 1.391, "HSE06": 1.388}, {"member": "ZrO2", "r²SCAN+rVV10": 1.63, "r²SCAN": 1.4, "PBEsol": 1.331, "LDA": 1.58, "one-shot HSE06": 1.292, "HSE06": 1.291}, {"member": "Hf0.5Zr0.5O2", "r²SCAN+rVV10": 1.7, "r²SCAN": 1.459, "PBEsol": 1.379, "LDA": 1.631, "one-shot HSE06": 1.33, "HSE06": 1.326}], "agreement": {"margin": 0.02, "all methods": {"on_each_member's_sign": {"agree": 3, "disagree": 0}, "on_each_pair's_order": {"agree": 3, "disagree": 0}}, "r²SCAN against r²SCAN+rVV10": {"on_each_member's_sign": {"agree": 3, "disagree": 0}, "on_each_pair's_order": {"agree": 3, "disagree": 0}, "mean_difference": -0.241, "mean_absolute_difference_as_percent_of_the_mean_size": 14.1, "mean_absolute_difference_in_changes_between_members_as_percent_of_their_mean_size": 13.5}, "PBEsol against r²SCAN+rVV10": {"on_each_member's_sign": {"agree": 3, "disagree": 0}, "on_each_pair's_order": {"agree": 3, "disagree": 0}, "mean_difference": -0.323, "mean_absolute_difference_as_percent_of_the_mean_size": 18.9, "mean_absolute_difference_in_changes_between_members_as_percent_of_their_mean_size": 30.1}, "LDA against r²SCAN+rVV10": {"on_each_member's_sign": {"agree": 3, "disagree": 0}, "on_each_pair's_order": {"agree": 3, "disagree": 0}, "mean_difference": -0.0687, "mean_absolute_difference_as_percent_of_the_mean_size": 4.0, "mean_absolute_difference_in_changes_between_members_as_percent_of_their_mean_size": 22.7}, "one-shot HSE06 against r²SCAN+rVV10": {"on_each_member's_sign": {"agree": 3, "disagree": 0}, "on_each_pair's_order": {"agree": 3, "disagree": 0}, "mean_difference": -0.37, "mean_absolute_difference_as_percent_of_the_mean_size": 21.7, "mean_absolute_difference_in_changes_between_members_as_percent_of_their_mean_size": 39.3}, "HSE06 against r²SCAN+rVV10": {"on_each_member's_sign": {"agree": 3, "disagree": 0}, "on_each_pair's_order": {"agree": 3, "disagree": 0}, "mean_difference": -0.373, "mean_absolute_difference_as_percent_of_the_mean_size": 21.8, "mean_absolute_difference_in_changes_between_members_as_percent_of_their_mean_size": 40.5}}}, {"quantity": "the film's energy over the compound's usual crystal, in meV per cation", "methods_and_checks": ["Single points, in VASP unless another code is named, on r²SCAN+rVV10 structures that the learned potential PET-MAD searched, at 0 K with static nuclei. One-shot HSE06 is HSE06's energy and levels on r²SCAN+rVV10's orbitals, without self-consistency. r²SCAN+rVV10's bare surface energies, as means over Wulff shapes, against 17 measured on oxides, nearly all by calorimetry on powders: 28% off on average (our mark is 25%), and 7 are too large in size; the changes between them are 79% off (mark 50%), and 37 of 49 go the right way. This missed our marks. The measurements disagree too: monoclinic ZrO2 has 3.45 J/m² by its heat of solution (Radha et al., 2009), and 1.93 by that of adsorbing water (Drazin and Castro, 2015). r²SCAN+rVV10's shifts of the outer atoms, against 18 from diffraction on TiO2, Al2O3, MgO and ZnO: 64% off on average (our mark is 40%), and 12 are too large in size; 16 of 18 have the right sign. This missed our marks. A search with twice the effort, from another seed, found a lower form, by over 0.02 J/m², in 0 of 40 bare films that keep their phase. The largest gain was 0.00 J/m², or 0% of their mean surface energy. The records give the forms so found, but a film with no such start may have missed as much."], "members": [{"member": "HfO2", "r²SCAN+rVV10": 528.4, "r²SCAN": 468.6, "PBEsol": 431.2, "LDA": 469.1, "one-shot HSE06": 422.1, "HSE06": 420.3}, {"member": "ZrO2", "r²SCAN+rVV10": 486.9, "r²SCAN": 430.6, "PBEsol": 390.2, "LDA": 431.0, "one-shot HSE06": 386.1, "HSE06": 385.4}, {"member": "Hf0.5Zr0.5O2", "r²SCAN+rVV10": 505.3, "r²SCAN": 447.1, "PBEsol": 408.4, "LDA": 447.3, "one-shot HSE06": 401.2, "HSE06": 399.5}], "agreement": {"margin": 3.0, "all methods": {"on_each_member's_sign": {"agree": 3, "disagree": 0}, "on_each_pair's_order": {"agree": 3, "disagree": 0}}, "r²SCAN against r²SCAN+rVV10": {"on_each_member's_sign": {"agree": 3, "disagree": 0}, "on_each_pair's_order": {"agree": 3, "disagree": 0}, "mean_difference": -58.1, "mean_absolute_difference_as_percent_of_the_mean_size": 11.5, "mean_absolute_difference_in_changes_between_members_as_percent_of_their_mean_size": 8.4}, "PBEsol against r²SCAN+rVV10": {"on_each_member's_sign": {"agree": 3, "disagree": 0}, "on_each_pair's_order": {"agree": 3, "disagree": 0}, "mean_difference": -96.9, "mean_absolute_difference_as_percent_of_the_mean_size": 19.1, "mean_absolute_difference_in_changes_between_members_as_percent_of_their_mean_size": 1.2}, "LDA against r²SCAN+rVV10": {"on_each_member's_sign": {"agree": 3, "disagree": 0}, "on_each_pair's_order": {"agree": 3, "disagree": 0}, "mean_difference": -57.7, "mean_absolute_difference_as_percent_of_the_mean_size": 11.4, "mean_absolute_difference_in_changes_between_members_as_percent_of_their_mean_size": 8.2}, "one-shot HSE06 against r²SCAN+rVV10": {"on_each_member's_sign": {"agree": 3, "disagree": 0}, "on_each_pair's_order": {"agree": 3, "disagree": 0}, "mean_difference": -104.0, "mean_absolute_difference_as_percent_of_the_mean_size": 20.5, "mean_absolute_difference_in_changes_between_members_as_percent_of_their_mean_size": 13.3}, "HSE06 against r²SCAN+rVV10": {"on_each_member's_sign": {"agree": 3, "disagree": 0}, "on_each_pair's_order": {"agree": 3, "disagree": 0}, "mean_difference": -105.0, "mean_absolute_difference_as_percent_of_the_mean_size": 20.7, "mean_absolute_difference_in_changes_between_members_as_percent_of_their_mean_size": 15.9}}}, {"quantity": "the film's gap, in eV", "methods_and_checks": ["Single points, in VASP unless another code is named, on r²SCAN+rVV10 structures that the learned potential PET-MAD searched, at 0 K with static nuclei. One-shot HSE06 is HSE06's energy and levels on r²SCAN+rVV10's orbitals, without self-consistency. The crystals' ionisation energies in HSE06, one-shot or self-consistent, against 9 from photoemission on oxides and GaN: 7% off on average (our mark is 10%), and 3 are too large in size; the changes between them are 71% off (mark 50%), and 24 of 27 go the right way. This missed our marks. A search with twice the effort, from another seed, found a lower form, by over 0.02 J/m², in 0 of 40 bare films that keep their phase. The largest gain was 0.00 J/m², or 0% of their mean surface energy. The records give the forms so found, but a film with no such start may have missed as much. One-shot gaps are wider than self-consistent ones by 10% in TiO2, 32% in CeO2, and within 5% of them in our other compounds that had both."], "members": [{"member": "HfO2", "r²SCAN+rVV10": 4.42, "one-shot HSE06": 5.6, "HSE06": 5.47}, {"member": "ZrO2", "r²SCAN+rVV10": 4.09, "one-shot HSE06": 5.31, "HSE06": 5.22}, {"member": "Hf0.5Zr0.5O2", "r²SCAN+rVV10": 4.18, "one-shot HSE06": 5.42, "HSE06": 5.33}], "agreement": {"margin": 0.05, "all methods": {"on_each_member's_sign": {"agree": 3, "disagree": 0}, "on_each_pair's_order": {"agree": 3, "disagree": 0}}, "one-shot HSE06 against r²SCAN+rVV10": {"on_each_member's_sign": {"agree": 3, "disagree": 0}, "on_each_pair's_order": {"agree": 3, "disagree": 0}, "mean_difference": 1.21, "mean_absolute_difference_as_percent_of_the_mean_size": 28.7, "mean_absolute_difference_in_changes_between_members_as_percent_of_their_mean_size": 18.2}, "HSE06 against r²SCAN+rVV10": {"on_each_member's_sign": {"agree": 3, "disagree": 0}, "on_each_pair's_order": {"agree": 3, "disagree": 0}, "mean_difference": 1.11, "mean_absolute_difference_as_percent_of_the_mean_size": 26.2, "mean_absolute_difference_in_changes_between_members_as_percent_of_their_mean_size": 30.3}}}, {"quantity": "the crystal's ionisation energy through the film's faces, as their mean, in eV", "methods_and_checks": ["Single points, in VASP unless another code is named, on r²SCAN+rVV10 structures that the learned potential PET-MAD searched, at 0 K with static nuclei. One-shot HSE06 is HSE06's energy and levels on r²SCAN+rVV10's orbitals, without self-consistency. The crystals' ionisation energies in HSE06, one-shot or self-consistent, against 9 from photoemission on oxides and GaN: 7% off on average (our mark is 10%), and 3 are too large in size; the changes between them are 71% off (mark 50%), and 24 of 27 go the right way. This missed our marks. A search with twice the effort, from another seed, found a lower form, by over 0.02 J/m², in 0 of 40 bare films that keep their phase. The largest gain was 0.00 J/m², or 0% of their mean surface energy. The records give the forms so found, but a film with no such start may have missed as much. One-shot gaps are wider than self-consistent ones by 10% in TiO2, 32% in CeO2, and within 5% of them in our other compounds that had both."], "members": [{"member": "HfO2", "r²SCAN+rVV10": 6.91, "one-shot HSE06": 7.65, "HSE06": 7.61}, {"member": "ZrO2", "r²SCAN+rVV10": 6.82, "one-shot HSE06": 7.55, "HSE06": 7.51}, {"member": "Hf0.5Zr0.5O2", "r²SCAN+rVV10": 6.87, "one-shot HSE06": 7.6, "HSE06": 7.57}], "agreement": {"margin": 0.05, "all methods": {"on_each_member's_sign": {"agree": 3, "disagree": 0}, "on_each_pair's_order": {"agree": 1, "disagree": 0, "too_close_to_tell": 2}}, "one-shot HSE06 against r²SCAN+rVV10": {"on_each_member's_sign": {"agree": 3, "disagree": 0}, "on_each_pair's_order": {"agree": 1, "disagree": 0, "too_close_to_tell": 2}, "mean_difference": 0.733, "mean_absolute_difference_as_percent_of_the_mean_size": 10.7, "mean_absolute_difference_in_changes_between_members_as_percent_of_their_mean_size": 11.1}, "HSE06 against r²SCAN+rVV10": {"on_each_member's_sign": {"agree": 3, "disagree": 0}, "on_each_pair's_order": {"agree": 1, "disagree": 0, "too_close_to_tell": 2}, "mean_difference": 0.697, "mean_absolute_difference_as_percent_of_the_mean_size": 10.1, "mean_absolute_difference_in_changes_between_members_as_percent_of_their_mean_size": 11.1}}}, {"quantity": "the mean surface stress, in N/m", "methods_and_checks": ["Single points, in VASP unless another code is named, on r²SCAN+rVV10 structures that the learned potential PET-MAD searched, at 0 K with static nuclei. One-shot HSE06 is HSE06's energy and levels on r²SCAN+rVV10's orbitals, without self-consistency. It hasn't been checked against measurements. A search with twice the effort, from another seed, found a lower form, by over 0.02 J/m², in 0 of 40 bare films that keep their phase. The largest gain was 0.00 J/m², or 0% of their mean surface energy. The records give the forms so found, but a film with no such start may have missed as much."], "members": [{"member": "HfO2", "r²SCAN+rVV10": 3.82}, {"member": "ZrO2", "r²SCAN+rVV10": 3.29}, {"member": "Hf0.5Zr0.5O2", "r²SCAN+rVV10": 3.49}]}]}